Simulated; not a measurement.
{"title": "Diffusion of Ru through Nb, by vacancies", "series": ["Guests in Nb, on the host's site", "Ru in elemental metals, on the host's site"], "method": "Plane-wave PAW DFT in our DFT code, in a neutral periodic cell of the ideal crystal, of fixed size, at 0 K, with no zero-point energy or spin–orbit coupling. The learned potential PET-OMat-S 1.0 proposed starting structures, and gives none of the values. r²SCAN relaxed them with quicker settings: a 2×2×2 k-mesh, a smearing of 0.2 eV, coarser grids, larger cores for a host's late metals, and plane waves that fade out around 390 eV. r²SCAN's energies are single points at those structures, on a 5×5×5 mesh (interpolated from a coarser one) with that cutoff at 450 eV and a search for lower electronic and magnetic states, and are extrapolated from a smearing of 0.1 eV to none. PBEsol, RPBE and optB86b-vdW gave single points on the coarse mesh, with spin only where r²SCAN has moments and with those structures stretched to each one's own lattice, and take r²SCAN's correction for the mesh.", "search": "The potential found 3 forms and tried 21 paths between them. r²SCAN then made 4 relaxations, screened the saddles that could matter by single points, and made 2 climbing-image elastic bands, from bent starts. No saddle's vibrations were calculated. The search allows one vacancy, within 5.2 Å of the guest, and at most one host atom on a wrong site, so it leaves out clusters of vacancies. This is diffusion through the perfect lattice, while in a real film grain boundaries are often much faster.", "definitions": "The migration barrier is the highest saddle of the lowest path found on which the guest can travel without end, over the defect's lowest form. The pair has to travel as a whole, so the vacancy must also get round the guest, or leave it and come back. A binding energy is positive where the two attract. The activation energies are the highest saddle over the lone guest on its site, with and without the cost of making the vacancy, and hold at low temperature while few guests are paired. But where a vacancy costs less than the binding energy, most guests on these sites are paired in equilibrium, so the one with equilibrium vacancies counts from the pair, and equals the migration barrier. Clusters aren't allowed for. A guest that prefers another sort of site has to pay that difference too. A removed host atom joins the host. A relaxation volume is by how much the defect would swell a free crystal, and directions are on the conventional cell's three axes.", "known_errors": "Against measurements, the main method's activation energies were 7% off on average (0.23 eV, and at worst 32% too low, for Pt in Pt) for self-diffusion in 9 metals, and 6% off on average (0.22 eV, and at worst 17% too high, for Al in Zr) for 14 solutes in Ni, W, Ti and Zr. Differences between guests in one host were off by 0.28 eV, which is 74% of their mean size, and 10 of the 11 over 0.3 eV had the right sign. That misses our mark for the differences. The barrier wasn't checked apart from the other terms. In tests, a final mesh 1.6 times as dense moved 9 barriers by 0.01 eV on average (0.4% of their size, and 0.03 eV at most), and 21 vacancies' formation energies by 0.03 eV on average (1.4% of their size, and 0.13 eV at most). Cells of twice the size moved 14 barriers by 0.09 eV on average (3.0% of their size, and 0.39 eV at most), and 12 vacancies' formation energies by 0.07 eV on average (2.3% of their size, and 0.29 eV at most). VASP in our DFT code's place moved 7 barriers by 0.01 eV on average (0.3% of their size, and 0.02 eV at most), and 4 vacancies' formation energies by 0.01 eV on average (0.3% of their size, and 0.02 eV at most). The search can miss a lower path or form. Of 53 routes that a test searched again, twice as hard and with other potentials, 4 ended with a saddle or a resting form over 0.1 eV lower, and 2 with one that much higher, by up to 23% of the barrier. Binding energies are less sure in proportion. The denser mesh moved 7 of them by 0.03 eV on average (9% of their size, and 0.06 eV at most), and the larger cells moved 10 by 0.04 eV (10%, and 0.14 eV at most).", "host": {"name": "Nb", "structure": "body-centred cubic", "space_group": "Im-3m (229)", "r²SCAN lattice constants, Å": [3.304, 3.304, 3.304], "r²SCAN bulk modulus, GPa": 175, "supercell": "108 sites, at least 14.02 Å from their images"}, "values": {"migration barrier, eV": {"r²SCAN": 1.78, "PBEsol": 1.74, "RPBE": 1.59, "optB86b-vdW": 1.68}, "vacancy's formation energy, eV": {"r²SCAN": 2.78, "PBEsol": 2.86, "RPBE": 2.61, "optB86b-vdW": 2.8}, "activation energy with equilibrium vacancies, eV": {"r²SCAN": 4.34, "PBEsol": 4.39, "RPBE": 4.0, "optB86b-vdW": 4.27}, "binding energy of the lowest pair, eV": {"r²SCAN": 0.23, "PBEsol": 0.21, "RPBE": 0.21, "optB86b-vdW": 0.21}, "activation energy at a fixed concentration of vacancies, eV": {"r²SCAN": 1.55, "PBEsol": 1.53, "RPBE": 1.39, "optB86b-vdW": 1.47}, "r²SCAN binding energy of a pair 4.67 Å apart, partly with the quicker settings, eV": -0.1, "the path's highest hop that moves the guest": {"in which": "the guest moves 3.04 Å", "its top over the lowest pair, eV": {"r²SCAN": 1.78, "PBEsol": 1.74, "RPBE": 1.59, "optB86b-vdW": 1.68}}, "directions": "That barrier is for travel in all three dimensions.", "agreement": "r²SCAN, PBEsol, RPBE and optB86b-vdW put the migration barrier from 1.59 to 1.78 eV, a spread of 11% of r²SCAN's value."}, "rates": {"about": "Each is log₁₀ of a rate in s⁻¹, as ν exp(−E/kT) with that functional's energy. ν is 2.6 THz, the frequency in a sine-shaped well of the limiting hop's r²SCAN height, length and mass. That leaves out the entropy and the number of equivalent hops, which can add two or more decades, and an error of 0.1 eV is 0.75 decades at 400 °C.", "one pair's passages over the highest saddle": {"100 °C": {"r²SCAN": -11.7, "PBEsol": -11.1, "RPBE": -9.1, "optB86b-vdW": -10.2}, "400 °C": {"r²SCAN": -0.9, "PBEsol": -0.6, "RPBE": 0.5, "optB86b-vdW": -0.1}, "800 °C": {"r²SCAN": 4.0, "PBEsol": 4.2, "RPBE": 4.9, "optB86b-vdW": 4.5}}, "one guest atom's, with equilibrium vacancies": {"100 °C": {"r²SCAN": -46.1, "PBEsol": -46.9, "RPBE": -41.6, "optB86b-vdW": -45.3}, "400 °C": {"r²SCAN": -20.0, "PBEsol": -20.5, "RPBE": -17.5, "optB86b-vdW": -19.6}, "800 °C": {"r²SCAN": -7.9, "PBEsol": -8.2, "RPBE": -6.4, "optB86b-vdW": -7.6}}}, "the lowest form, in r²SCAN": {"form": "The guest is on a site of Nb, 0.03 Å from its centre. Empty site: Nb (3.3 Å from the guest).", "guest's nearest atoms' distances, Å": {"Nb": [2.77, 2.77, 2.78, 2.79, 2.79, 2.79, 2.79, 2.79, 3.27, 3.27, 3.27, 3.27, 3.28]}, "guest's Bader charge, e": -1.56, "guest's Bader volume, Å³": 21.8, "guest's moment, μB": 0.0, "relaxation volume, Å³": -13.5, "atoms around the guest (x y z from it, Å)": "Nb 1.70 -1.55 -1.55; Nb 1.70 1.55 1.55; Nb 1.69 1.56 -1.56; Nb -1.57 -1.63 -1.62; Nb -1.57 1.62 1.63; Nb 1.71 -1.56 1.56; Nb -1.58 -1.63 1.63; Nb -1.58 1.63 -1.63; Nb 0.04 3.27 0.00; Nb 0.04 0.00 -3.27; Nb 0.05 -3.27 0.01; Nb 0.05 -0.01 3.27; Nb -3.28 0.00 0.00"}, "the highest saddle, in r²SCAN": {"on a hop in which": "the guest moves 3.04 Å", "guest's nearest atoms' distances, Å": {"Nb": [2.73, 2.73, 2.74, 2.76, 2.76, 2.76, 3.31, 3.32, 3.34]}, "guest's Bader charge, e": -1.18, "guest's Bader volume, Å³": 23.5, "guest's moment, μB": 0.0, "relaxation volume, Å³": -12.2, "atoms around the guest (x y z from it, Å)": "Nb 0.97 0.97 2.36; Nb 0.97 -2.36 -0.97; Nb -2.36 0.98 -0.98; Nb -0.61 2.62 0.60; Nb 2.62 -0.61 0.61; Nb -0.61 -0.61 -2.63; Nb -2.24 0.99 2.23; Nb -2.24 -2.24 -1.00; Nb 1.01 -2.25 2.25"}, "path": {"about": "Energies here are r²SCAN's with the quicker settings, over form A, which is the lowest with the final ones. These hops can be repeated without end, and each round advances the guest by 1.65 Å along [0 0 1] on average.", "forms": {"A": {"energy, eV": 0.0, "form": "The guest is on a site of Nb, 0.03 Å from its centre. Empty site: Nb (3.3 Å from the guest)."}, "B": {"energy, eV": 0.44, "form": "The guest is on a site of Nb, 0.09 Å from its centre. Empty site: Nb (3.0 Å from the guest)."}}, "hops": [{"from": "A", "to": "B", "in which": "an atom of Nb moves 2.55 Å", "top, eV": 0.8}, {"from": "B", "to": "B", "in which": "the guest moves 3.04 Å", "top, eV": 1.77}, {"from": "B", "to": "A", "in which": "an atom of Nb moves 2.55 Å", "top, eV": 0.8}]}, "run_times": ["r²SCAN relaxation of the perfect supercell, in our DFT code (108 atoms): 98 s on 16 vCPUs (AMD EPYC).", "r²SCAN single points at the full cutoff, on the fine mesh with a search for lower electronic states, and on the coarse mesh, in our DFT code, 5 runs (107 to 108 atoms): 847 to 1,254 s each on 16 vCPUs (AMD EPYC).", "single points in PBEsol, RPBE, optB86b-vdW, in our DFT code, 4 runs (107 to 108 atoms): 233 to 693 s each on 8 vCPUs (AMD EPYC).", "relaxations of a reference crystal or molecule in each functional, in our DFT code, 4 runs (1 to 2 atoms): 4 to 13 s each on 8 vCPUs (AMD EPYC).", "a search for forms and paths with the learned potential PET-OMat-S 1.0, which only proposes structures (107 atoms): 134 s on 8 vCPUs (Intel Xeon).", "a stretch of the search for the lowest path, which is many r²SCAN relaxations and elastic bands, in our DFT code (107 atoms): 1,827 s on 16 vCPUs (AMD EPYC).", "a search for single sites' forms with the learned potential PET-OMat-S 1.0, which only proposes structures, 2 runs (107 to 108 atoms): 90 to 119 s each on 4 vCPUs (AMD EPYC).", "r²SCAN relaxations of one site, in our DFT code, 2 runs (107 to 108 atoms): 88 to 345 s each on 8 vCPUs (AMD EPYC)."]}